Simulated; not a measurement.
{"formula": "ZrTa5Ru6", "space_group": "P2/m", "property": "electric field gradients and quadrupole couplings", "method": {"name": "r²SCAN", "program": "dft", "known_error": "In our tests on 74 crystals, 83 quadrupole couplings of various elements lay typically 10% from the measured ones, and within 25% four times in five, though small ones can be far off."}, "notes": ["The gradients are for atoms at rest. Vzz is the tensor's principal value of largest size. A coupling is the size of eQVzz/h, for the isotope's tabulated quadrupole moment Q (Stone, IAEA, INDC(NDS)-0833, 2021). A site's number counts its element's sites in the structure's order.", "Spin–orbit coupling is left out, which can move the gradients at and beside Ta. In our tests it moved some heavy elements' by next to nothing, and Bi's in Bi₂Se₃ by over half."], "caution": "Some of these results are doubtful; see the notes after them.", "structure": {"cell": {"a": 4.525, "b": 6.17, "c": 7.071, "beta": 104.13}, "sites": [["Zr", "1a", 0, 0, 0], ["Ta", "1b", 0, 0.5, 0], ["Ta", "2m", 0.3549, 0, 0.6542], ["Ta", "2n", 0.3551, 0.5, 0.6574], ["Ru", "2j", 0.5, 0.2555, 0], ["Ru", "4o", 0.1276, 0.2533, 0.3189]], "relaxed_in": "r²SCAN", "starting_structure": "a calculated one from the Alexandria database"}, "values": {"sites": {"Zr": {"Vzz_1e21_V_per_m2": 1.85, "asymmetry": 0.72, "isotope": "91Zr", "quadrupole_coupling_size_MHz": 7.89, "highest_NQR_line_MHz": 2.18}, "Ta1": {"Vzz_1e21_V_per_m2": 4.79, "asymmetry": 0.21, "isotope": "181Ta", "quadrupole_coupling_size_MHz": 367, "highest_NQR_line_MHz": 78.4}, "Ta2": {"Vzz_1e21_V_per_m2": -3.18, "asymmetry": 0.19, "isotope": "181Ta", "quadrupole_coupling_size_MHz": 244, "highest_NQR_line_MHz": 52.1}, "Ta3": {"Vzz_1e21_V_per_m2": -2.05, "asymmetry": 0.95, "isotope": "181Ta", "quadrupole_coupling_size_MHz": 157, "highest_NQR_line_MHz": 30.4}, "Ru1": {"Vzz_1e21_V_per_m2": 4.86, "asymmetry": 0.19, "Vzz_axis": "at 35° to its shortest bond (to Ta)", "isotope": "101Ru", "quadrupole_coupling_size_MHz": 54.0, "highest_NQR_line_MHz": 16.1}, "Ru2": {"Vzz_1e21_V_per_m2": -3.84, "asymmetry": 0.57, "Vzz_axis": "at 66° to its shortest bond (to Ta)", "isotope": "101Ru", "quadrupole_coupling_size_MHz": 42.7, "highest_NQR_line_MHz": 12.1}}}, "ground_state": {"method": "r²SCAN", "program": "dft", "energy_above_hull_meV_per_atom": 58, "magnetic_order": "none"}, "notes_on_the_results": {"notes": ["By Löwdin's projections, Ru1's d orbitals hold 7.35 electrons, and dxy + dx²−y² − (dxz + dyz)/2 − dz² is +0.02, with z along the axis of Vzz; Ru2's d orbitals hold 7.35 electrons, and dxy + dx²−y² − (dxz + dyz)/2 − dz² is −0.06, with z along the axis of Vzz. These counts move charge from anions to cations, so they compare only between sites with like neighbours, and to about 0.03 electron. A positive imbalance makes Vzz more positive, but uneven p orbitals, which aren't counted, often outweigh it.", "At Zr, Ta1, Ta2 and Ta3, a coarser mesh of k-points may change the gradient by up to a quarter, or by 0.04 × 10²¹ V/m² where it is small.", "Where the asymmetry is near 1, Vzz's sign and axis say little."]}, "run_times": {"this_property": ["r²SCAN single point with electric field gradients, 2 runs (12 atoms): 16 s (440 k-points) and 36 s (980 k-points) on 16 vCPUs (AMD EPYC).", "r²SCAN single point (12 atoms, 440 k-points): 21 s on 16 vCPUs (AMD EPYC).", "Together these used 19 vCPU-minutes."]}}